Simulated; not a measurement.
{"title": "Selective deposition: binding and first reactions of MoCl₅ [molybdenum pentachloride] on α-cristobalite SiO₂(101) with 4.9 NH₂ per nm²", "notation": "A star marks what is bound to the surface.", "series": [{"series": "Selective deposition: MoCl₅ [molybdenum pentachloride] on each surface", "what_changes": "the surface"}, {"series": "Selective deposition: each precursor on α-cristobalite SiO₂(101) with 4.9 NH₂ per nm²", "what_changes": "the precursor"}], "method": {"slab": "The slab was cut from the bulk crystal, with two sheets of tetrahedra. Its lowest layers are held at the bulk's places, and their cut bonds are capped with H. Its top was annealed with the learned potential PET-MAD-S 1.6, and r²SCAN+rVV10 then chose among several forms. For this record DFT relaxed all but the 40 held atoms of the slab's 120 (Si₃₂N₈H₂₄O₅₆), in a periodic cell of 12.86 by 12.86 Å at 99° (1.63 nm²) that is 27.5 Å high.", "dft": "Plane-wave PAW DFT, with a cutoff of 540 eV (around which the plane waves fade out), the Γ point alone, Gaussian smearing of 0.01 eV and a dipole correction. Each gas is one molecule in a box, at the same cutoff. Structures were converged on r²SCAN+rVV10's own forces, to 0.03 eV/Å unless a doubt says otherwise, by our optimiser, in which a learned potential only chooses the next point. Each energy is then a single point with a search for lower electronic states, magnetic ones included. The values in HSE06-D3(BJ), optB88-vdW and rev-vdW-DF2 are such single points on r²SCAN+rVV10's structures, and not those methods' own minima or saddles. ωB97M-V was run only where r²SCAN+rVV10 gives the slab a gap of over 1.2 eV in all the states concerned.", "search_for_poses": "Poses of the whole molecule were proposed by the learned potential PET-MAD-S 1.6.0 and another learned potential, from 208 starts and by brief heating. DFT relaxed 6 of the lowest. The bound state is the lowest that stayed whole, of those and of the reactions' own starts, and a lower one may exist.", "search_for_reactions": "The sorts of reaction were chosen by rule, from the molecule's groups and the face's sites. Each was searched with the potential PET-MAD (PET-MAD-S 1.6, learned from r²SCAN without spin), with D3(BJ) added, from many docked starts at a few sites of each kind and from the lowest poses, by climbing from half-made bonds and by driving them. A second search with a learned potential proposed further paths. DFT followed the likeliest paths of the likeliest sorts, going by their tops and by how firmly their products are held. A product is its own path's, and a lower one may lie at another site. A saddle has a negative curvature in DFT, and was followed down on both sides. No barrier was searched for between the gas, the bound state and a path's own start. A lower path, or another reaction altogether, may exist.", "states": "All of these are r²SCAN+rVV10's, unless a key names another method. An atom's number is its place in the cell, and a bonded neighbour is any atom within about 1.3 times the sum of the covalent radii, which at a saddle can be a mere contact. Energies count from the surface before the step, with any arriving gas far away. An imaginary wavenumber is from DFT's curvature along a direction that the optimiser's model gave, so its size is a lower limit. Atoms' moments are Hirshfeld's. A slab's gap and edges are those of the whole thin slab at its k-points, surface states and underside included, so they aren't the material's own. Where a molecule has no bound empty level, its LUMO is a state of its box. The dipole is the whole cell's, and is positive where its positive end is on top. Lists of vibrations hold the other atoms still, and so can give a smaller imaginary one. Positions are those of the molecule and the atoms that hold it, with the vacuum along +z."}, "known_errors": ["This method's transition states missed our check against measurements: r²SCAN+rVV10 put 18 of 19, mostly of small molecules on silicon and metals, lower against the gas than experiments do, and was off by 0.38 eV on average (76% of their mean size, or 3.7 decades in a rate at 250 °C), and rev-vdW-DF2 by 0.30 eV (59%). A second check judged r²SCAN+rVV10's mean errors by pass marks that we fixed beforehand. Its measurements are mostly of small molecules, and its desorptions mostly of weakly bound ones, near 200 K. The 55 free-energy barriers to desorption from metals were 22% off, mostly too high, which passes, but is no better than guessing one value for all (rev-vdW-DF2 was 30% off, mostly too low, and misses). Without Au and Ag r²SCAN+rVV10's error is 32%, which would miss. The 31 on bare oxides and graphite were 18% off, which passes (rev-vdW-DF2 was 29% off, and misses). The 20 prefactors of desorption were 1.5 decades off, mostly too high, which only just passes, but is no better than guessing one value for all. The 16 free-energy barriers to a first reaction on metals were 26% off, mostly too low, which misses (rev-vdW-DF2 was 26% off, mostly too low, and misses). The 14 free-energy barriers to a layer's decomposition on metals were 51% off, mostly too high, which misses, and is no better than guessing one value for all (rev-vdW-DF2 was 50% off, and misses). The worst was four times too high, in a perfect layer that left its fragments no free site, and 3 more layers gave no value. The 10 chances that a precursor reacts at a collision were 4.2 decades off, too high in 8, which misses, and is no better than guessing one value for all (rev-vdW-DF2 was 4.0 decades off, too high in 8, and misses). About half of those references are our estimates from the dose that saturates a face, whereas the calculation is for its best site. The 12 chances that H₂ or CH₄ reacts at a collision with a metal were 1.6 decades off, too high in 12, which passes (rev-vdW-DF2 was 1.0 decades off, too high in 10, and passes). The 43 full layers' densities were 27% off, which misses. On metals the outcome was right for 42 of 43 molecules that react on heating, and 18 of 27 that leave whole, which misses. Another 5 of its slowest cases hadn't ended. No rate was checked for a precursor of Mo, Ru or Hf, on a native oxide, or for any precursor on a layer.", "In r²SCAN+rVV10, 39 bound states moved by 0.02 eV on average (1% of the binding), and by 0.2 eV at most. The tops of 34 fastest reactions moved by 0.11 eV (11% of the barrier): four were lower by 0.1 to 0.5 eV, and three were higher, the worst by 0.8 and 1.2 eV. Once a slower reaction's top fell by 0.5 eV, which made it the fastest. Both searches share their potentials and their rules for sites, so they can miss the same path.", "Outside the rates, energies are electronic ones, extrapolated to no smearing, with no zero-point, thermal or entropy terms and no spin–orbit coupling. They hold for this slab and coverage, and the slab's size wasn't varied for this case.", "The face is one ideal slab, without steps, defects or impurities other than any that its description names, and it carries one such molecule in each cell.", "These are calculated steps on ideal slabs, and no forecast of whether or where a film grows, even where the methods agree. A rule that we built on such steps called 22 of 50 published cases of selective deposition rightly (44%), where always saying “no selectivity” gets 25.", "The aminated cristobalite slab isn't in its lowest form. The values here count from the slab as it was prepared, unless they say otherwise. We didn't test whether a state has taken a lower form."], "doubts": ["Some of these results are doubtful; see the notes after them."], "binding": {"value": {"quantity": "adsorption energy, which is negative where it binds. With its sign turned it's the barrier to desorption, if none lies in the way of adsorption", "eV": {"r²SCAN+rVV10": -1.6, "HSE06-D3(BJ)": -1.7, "optB88-vdW": -1.64, "rev-vdW-DF2": -1.42}, "agreement": "The slab's 4 methods with dispersion agree on the sign, and span 0.28 eV, or 18% of r²SCAN+rVV10's value."}, "relaxed_poses_above_the_lowest_in_r²SCAN+rVV10_eV": "0.00, 0.00, 0.04, 0.98, 1.02, 1.03. These are the relaxations' own energies, before any search for a lower magnetic state.", "held_by": "1 bond between its Mo and the face's N", "shortest_distances_Å": {"its Mo to the face's N": 2.26}, "its_most_stretched_bond": "Mo–Cl, by 4%", "states": {"the surface alone": {"bonded_neighbours_Å": {"N109": "H117 1.01, H113 1.01, Si81 1.71", "H113": "N109 1.01"}, "bader_charges_e": {"N109": -1.59, "H113": 0.41}, "gap_eV": {"r²SCAN+rVV10": 5.43, "HSE06-D3(BJ)": 6.09}, "band_edges_from_the_vacuum_eV": {"r²SCAN+rVV10": {"highest_filled": -5.94, "lowest_empty": -0.5}, "HSE06-D3(BJ)": {"highest_filled": -6.7, "lowest_empty": -0.61}}, "dipole_e_Å": 1.29}, "the free molecule": {"bonded_neighbours_Å": {"Mo121": "Cl126 2.22, Cl125 2.24, Cl122 2.24, Cl124 2.31, Cl123 2.31"}, "bader_charges_e": {"Mo121": 2.08}, "moments_muB": {"molecule": 1.0, "Mo121": 0.79}, "homo_lumo_gap_eV": {"r²SCAN+rVV10": 0.49, "HSE06-D3(BJ)": 1.66}}, "the bound molecule": {"bonded_neighbours_Å": {"N109": "H113 1.03, H117 1.04, Si81 1.78, Mo121 2.26", "H113": "N109 1.03", "Mo121": "Cl125 2.25, Cl122 2.31, Cl126 2.32, Cl124 2.33, Cl123 2.33, N109 2.26"}, "bader_charges_e": {"N109": -1.56, "H113": 0.44, "Mo121": 2.16, "sum over the atoms from the gas": -0.22}, "moments_muB": {"cell": 1.0, "Mo121": 0.82}, "gap_eV": {"r²SCAN+rVV10": 0.54, "HSE06-D3(BJ)": 1.69}, "dipole_e_Å": 0.34}}, "vibrations": {"method": "r²SCAN+rVV10, harmonic, with imaginary wavenumbers written as negative", "moving_atoms": "H2Cl5MoN", "zero_point_energy_less_the_reactants_eV": 0.06, "wavenumbers_per_cm": [3309, 3160, 1594, 1141, 1110, 667, 657, 436, 388, 362, 354, 338, 296, 287, 183, 168, 165, 158, 141, 113, 95, 80, 71, 56, 29, 22, 21]}, "positions_Å": "Si81 5.09 12.21 12.72; N109 4.72 11.45 14.28; H113 5.03 10.47 14.24; H117 3.68 11.38 14.30; Mo121 5.33 12.20 16.32; Cl122 5.13 14.29 15.36; Cl123 3.04 12.32 16.77; Cl124 7.50 12.02 15.50; Cl125 5.97 12.83 18.39; Cl126 5.31 9.93 16.81"}, "reactions": [{"sort": "exchange of its Cl with the face's N–H", "equation": "N–H* + MoCl₅ → N–MoCl₄* + HCl", "reacting_bonds": {"where_the_path's_search_began": "at an NH₂ bonded to one Si, with the proton brought to an NH₂ bonded to one Si", "bonds_to_form": ["Mo121–N112"], "bonds_to_break": ["N112–H120", "Mo121–Cl122"], "pairs_that_the_search_drew_together": ["H120–Cl122", "H120–N99"]}, "outcome": "Two saddles were found on the path. The product has a lower form, which a learned potential found and DFT relaxed, and the way to it wasn't calculated.", "values": [{"quantity": "barrier, from the bound molecule to the highest saddle", "eV": {"r²SCAN+rVV10": 0.52, "HSE06-D3(BJ)": 0.46, "optB88-vdW": 0.55, "rev-vdW-DF2": 0.52}, "agreement": "The slab's 4 methods with dispersion span 0.09 eV, or 17% of r²SCAN+rVV10's value."}, {"quantity": "energy of the highest saddle, from the reactants apart", "eV": {"r²SCAN+rVV10": -1.08, "HSE06-D3(BJ)": -1.24, "optB88-vdW": -1.09, "rev-vdW-DF2": -0.9}, "agreement": "The slab's 4 methods with dispersion agree on the sign, and span 0.34 eV, or 31% of r²SCAN+rVV10's value."}, {"quantity": "reaction energy with all the products on the surface, from the reactants apart", "eV": {"r²SCAN+rVV10": -1.31, "HSE06-D3(BJ)": -1.55, "optB88-vdW": -1.31, "rev-vdW-DF2": -1.11}, "agreement": "The slab's 4 methods with dispersion agree on the sign, and span 0.44 eV, or 34% of r²SCAN+rVV10's value."}, {"quantity": "reaction energy with the by-product in the gas, from the reactants apart", "eV": {"r²SCAN+rVV10": -0.43, "HSE06-D3(BJ)": -0.68, "optB88-vdW": -0.48, "rev-vdW-DF2": -0.35}, "agreement": "The slab's 4 methods with dispersion agree on the sign, and span 0.33 eV, or 77% of r²SCAN+rVV10's value."}, {"quantity": "the same, with the product in its settled form", "eV": {"r²SCAN+rVV10": -1.15, "HSE06-D3(BJ)": -1.52, "optB88-vdW": -1.09, "rev-vdW-DF2": -0.97}, "agreement": "The slab's 4 methods with dispersion agree on the sign, and span 0.55 eV, or 48% of r²SCAN+rVV10's value."}, {"quantity": "desorption energy of the by-product, which includes the surface's relaxation afterwards, with no barrier searched for", "eV": {"r²SCAN+rVV10": 0.89, "HSE06-D3(BJ)": 0.87, "optB88-vdW": 0.83, "rev-vdW-DF2": 0.76}, "agreement": "The slab's 4 methods with dispersion agree on the sign, and span 0.13 eV, or 15% of r²SCAN+rVV10's value."}], "notes": ["Where two minima follow each other on the path, the saddle between them wasn't located. They can differ in conformation or in bonding."], "states": [{"state": "the path's start", "is": "a minimum", "energy_eV": -1.6, "lengths_Å": {"Mo121–N112": 2.26, "N112–H120": 1.04, "Mo121–Cl122": 2.31, "H120–Cl122": 2.68, "H120–N99": 2.15}, "bonded_neighbours_Å": {"N99": "H107 1.01, H103 1.02, Si75 1.71", "N112": "H116 1.03, H120 1.04, Si84 1.78, Mo121 2.26", "H120": "N112 1.04", "Mo121": "Cl125 2.26, Cl122 2.31, Cl126 2.32, Cl124 2.33, Cl123 2.33, N112 2.26", "Cl122": "Mo121 2.31"}, "bader_charges_e": {"N99": -1.59, "N112": -1.56, "H120": 0.45, "Mo121": 2.16, "Cl122": -0.47, "sum over the atoms from the gas": -0.22}, "moments_muB": {"cell": 1.0, "Mo121": 0.82}, "gap_eV": {"r²SCAN+rVV10": 0.55, "HSE06-D3(BJ)": 1.69}, "dipole_e_Å": 0.34}, {"state": "saddle 1", "is": "a saddle", "energy_eV": -1.17, "lengths_Å": {"Mo121–N112": 2.12, "N112–H120": 1.38, "Mo121–Cl122": 2.35, "H120–Cl122": 2.9, "H120–N99": 1.28}, "angles_deg": {"H120–N112–Mo121": 110, "Cl122–Mo121–N112": 93}, "imaginary_wavenumber_per_cm": 1070, "bonded_neighbours_Å": {"N99": "H107 1.02, H103 1.03, H120 1.28, Si75 1.79", "N112": "H116 1.03, Si84 1.75, Mo121 2.12", "H120": "N99 1.28", "Mo121": "N112 2.12, Cl125 2.28, Cl123 2.33, Cl124 2.34, Cl122 2.35, Cl126 2.36", "Cl122": "Mo121 2.35"}, "bader_charges_e": {"N99": -1.49, "N112": -1.64, "H120": 0.5, "Mo121": 2.18, "Cl122": -0.53}, "moments_muB": {"cell": 1.0, "Mo121": 0.83}, "gap_eV": {"r²SCAN+rVV10": 0.59, "HSE06-D3(BJ)": 1.75}, "dipole_e_Å": -0.03}, {"state": "intermediate 1", "is": "a minimum", "energy_eV": -1.39, "lengths_Å": {"Mo121–N112": 2.0, "N112–H120": 2.21, "Mo121–Cl122": 2.39, "H120–Cl122": 2.68, "H120–N99": 1.04}}, {"state": "intermediate 2", "is": "a minimum", "energy_eV": -1.45, "lengths_Å": {"Mo121–N112": 1.93, "N112–H120": 3.06, "Mo121–Cl122": 2.54, "H120–Cl122": 2.02, "H120–N99": 1.06}}, {"state": "saddle 2", "is": "a saddle", "energy_eV": -1.08, "lengths_Å": {"Mo121–N112": 1.87, "N112–H120": 3.22, "Mo121–Cl122": 3.37, "H120–Cl122": 1.87, "H120–N99": 1.09}, "angles_deg": {"H120–N112–Mo121": 105, "Cl122–Mo121–N112": 61}, "imaginary_wavenumber_per_cm": 72, "bonded_neighbours_Å": {"N99": "H107 1.02, H103 1.04, H120 1.09, Si75 1.82", "N112": "H116 1.04, Si84 1.73, Mo121 1.87", "H120": "N99 1.09", "Mo121": "N112 1.87, Cl125 2.26, Cl126 2.26, Cl123 2.36, Cl124 2.37", "Cl122": "none"}, "bader_charges_e": {"N99": -1.46, "N112": -1.55, "H120": 0.51, "Mo121": 2.15, "Cl122": -0.72}, "moments_muB": {"cell": 1.0, "Mo121": 0.83}, "gap_eV": {"r²SCAN+rVV10": 0.99, "HSE06-D3(BJ)": 2.18}, "dipole_e_Å": -0.34}, {"state": "the path's end", "is": "a minimum", "energy_eV": -1.31, "lengths_Å": {"Mo121–N112": 1.85, "N112–H120": 3.39, "Mo121–Cl122": 4.16, "H120–Cl122": 1.89, "H120–N99": 1.08}, "bonded_neighbours_Å": {"N99": "H107 1.02, H103 1.04, H120 1.08, Si75 1.82", "N112": "H116 1.09, Si84 1.73, Mo121 1.85", "H120": "N99 1.08", "Mo121": "N112 1.85, Cl125 2.22, Cl126 2.32, Cl123 2.37, Cl124 2.37", "Cl122": "none"}, "bader_charges_e": {"N99": -1.45, "N112": -1.53, "H120": 0.51, "Mo121": 2.13, "Cl122": -0.68}, "moments_muB": {"cell": 1.0, "Mo121": 0.82}, "gap_eV": {"r²SCAN+rVV10": 1.34, "HSE06-D3(BJ)": 2.52}, "dipole_e_Å": -0.26}, {"state": "the surface after the step", "is": "a minimum", "lengths_Å": {"Mo121–N112": 1.82}, "bonded_neighbours_Å": {"N99": "H107 1.01, H103 1.02, Si75 1.74", "N112": "H116 1.08, Si84 1.77, Mo121 1.82", "Mo121": "N112 1.82, Cl125 2.30, Cl126 2.32, Cl123 2.32, Cl124 2.32"}, "bader_charges_e": {"N99": -1.55, "N112": -1.52, "Mo121": 2.12}, "moments_muB": {"cell": 1.0, "Mo121": 0.82}, "gap_eV": {"r²SCAN+rVV10": 0.9, "HSE06-D3(BJ)": 2.11}, "band_edges_from_the_vacuum_eV": {"r²SCAN+rVV10": {"highest_filled": -6.04, "lowest_empty": -5.14}, "HSE06-D3(BJ)": {"highest_filled": -6.96, "lowest_empty": -4.85}}, "dipole_e_Å": 0.15}, {"state": "the leaving gas", "is": "a molecule of HCl", "lengths_Å": {"H120–Cl122": 1.28}, "bonded_neighbours_Å": {"H120": "Cl122 1.28", "Cl122": "H120 1.28"}, "bader_charges_e": {"H120": 0.29, "Cl122": -0.29}, "homo_lumo_gap_eV": {"r²SCAN+rVV10": 7.77, "HSE06-D3(BJ)": 8.29}}, {"state": "the settled product", "bonded_neighbours_Å": {"N99": "H107 1.02, H103 1.04, H116 1.05, Si75 1.84", "N112": "Mo121 1.70, Si84 1.71", "Mo121": "N112 1.70, Cl124 2.32, Cl126 2.35, Cl125 2.36, Cl123 2.43"}, "bader_charges_e": {"N99": -1.42, "N112": -1.41, "Mo121": 2.1}, "moments_muB": {"cell": 1.0, "Mo121": 0.84}, "gap_eV": {"r²SCAN+rVV10": 1.88, "HSE06-D3(BJ)": 3.07}, "dipole_e_Å": -0.48}], "vibrations_at_its_top": {"method": "r²SCAN+rVV10, harmonic, with imaginary wavenumbers written as negative", "moving_atoms": "H4Cl5MoN2", "zero_point_energy_less_the_reactants_eV": 0.0, "wavenumbers_per_cm": [3476, 3109, 3044, 2257, 1621, 1572, 1466, 1093, 963, 887, 821, 590, 580, 572, 411, 385, 380, 332, 304, 295, 250, 230, 187, 172, 165, 153, 135, 118, 105, 90, 79, 73, 40, 34, 29, -71]}, "positions_Å": {"saddle 2": "Si75 8.64 4.23 12.27; Si84 12.59 5.86 12.74; N99 8.61 4.99 13.92; H103 8.72 6.02 13.94; H107 7.71 4.81 14.37; N112 12.49 5.16 14.32; H116 11.87 4.34 14.46; H120 9.34 4.55 14.61; Mo121 12.99 5.85 15.99; Cl122 10.43 3.65 15.84; Cl123 14.16 3.88 16.57; Cl124 11.91 7.91 15.57; Cl125 12.10 5.82 18.06; Cl126 14.95 6.97 15.92", "the surface after the step": "Si75 8.79 4.26 12.40; Si84 12.54 5.96 12.68; N99 9.21 4.92 13.95; H103 8.95 5.89 14.11; H107 8.93 4.38 14.76; N112 12.07 5.34 14.26; H116 11.03 5.08 14.23; Mo121 12.86 5.56 15.89; Cl123 13.02 3.45 16.83; Cl124 13.25 7.83 16.13; Cl125 11.04 5.87 17.25; Cl126 15.15 5.38 15.55"}, "notes_on_the_results": {"doubts": ["At its path's end the HCl has given its proton to another atom, so its desorption energy includes its forming again."]}}], "rates": {"about": "Rates are by transition-state theory, from each named method's energies on r²SCAN+rVV10's structures, with a value for each temperature. The spread is the range of the methods' logarithms. rev-vdW-DF2 and optB88-vdW are close kin, so their agreement shows little. Gases are ideal, with their translation, rigid rotation, symmetry number and spin. Calculated vibrations are r²SCAN+rVV10's harmonic ones, of the whole molecule and of the surface's light atoms that it engages. A small imaginary one counts as real, and any under 50 cm⁻¹ is raised to that. Every site is taken to cover 0.2 nm², to match the calculated one, to ignore its neighbours and to trap each molecule that strikes it while it's empty. Desorption follows from that by detailed balance. “At once” marks a constant over kT/h, about 10¹³ s⁻¹, where this theory fails and no spread is given. A reaction's rate is how fast an unreacted site is converted for good, if that were its only reaction. A product can fall back until its by-product leaves, or until a further step uses it up, which is assumed to take a second. Only the time that a site spends unreacted is counted, so a rate can exceed that step's. The rate includes the wait for a molecule, so it can't exceed the collisions, and methods that all reach that limit may still differ on the barrier. Tunnelling, other conformers and a weakly bound molecule's free gliding are left out, so the spread isn't the whole error. These are single steps on an ideal face, and not rates of growth.", "celsius": [150, 250, 350, 450], "gas_pressure_Pa": 10, "log10_collisions_with_a_site_per_second": [4.2, 4.1, 4.1, 4.1], "the_whole_molecule": {"vibrations": "calculated", "entropy_of_adsorption_J_per_mol_K_at_250_C_and_1_bar": -196, "desorption": {"log10_prefactor_per_second_at_250_C": 18.2, "arrhenius_activation_energy_eV_at_250_C": {"r²SCAN+rVV10": 1.48, "rev-vdW-DF2": 1.31, "optB88-vdW": 1.52, "HSE06-D3(BJ)": 1.58}, "log10_rate_constant_per_second": {"r²SCAN+rVV10": [0.5, 3.9, 6.2, 7.8], "rev-vdW-DF2": [2.6, 5.6, 7.6, 9.0], "optB88-vdW": [0.0, 3.5, 5.8, 7.5], "HSE06-D3(BJ)": [-0.7, 2.9, 5.4, 7.1], "spread": [3.3, 2.7, 2.2, 1.9]}}, "log10_share_of_sites_taken_if_it_did_not_react": {"r²SCAN+rVV10": [0.0, -0.2, -2.1, -3.7], "rev-vdW-DF2": [0.0, -1.4, -3.5, -4.9], "optB88-vdW": [0.0, -0.1, -1.7, -3.4], "HSE06-D3(BJ)": [0.0, 0.0, -1.3, -3.0], "spread": [0.0, 1.4, 2.2, 1.9]}}, "reactions": [{"equation": "N–H* + MoCl₅ → N–MoCl₄* + HCl", "vibrations": "calculated", "over_its_transition_state_from_the_bound_molecule": {"log10_prefactor_per_second_at_250_C": 12.3, "arrhenius_activation_energy_eV_at_250_C": {"r²SCAN+rVV10": 0.45, "rev-vdW-DF2": 0.46, "optB88-vdW": 0.48, "HSE06-D3(BJ)": 0.39}, "log10_rate_constant_per_second": {"r²SCAN+rVV10": [7.0, 8.0, 8.7, 9.2], "rev-vdW-DF2": [6.9, 7.9, 8.7, 9.2], "optB88-vdW": [6.6, 7.7, 8.5, 9.0], "HSE06-D3(BJ)": [7.6, 8.5, 9.1, 9.6], "spread": [1.0, 0.8, 0.6, 0.6]}}, "log10_reverse_rate_constant_per_second": {"r²SCAN+rVV10": [9.7, 10.3, 10.7, 11.0], "rev-vdW-DF2": [10.0, 10.6, 10.9, 11.2], "optB88-vdW": [9.9, 10.4, 10.8, 11.1], "HSE06-D3(BJ)": [8.7, 9.5, 10.0, 10.4], "spread": [1.3, 1.1, 0.9, 0.8]}, "desorption_of_its_by_product": {"log10_prefactor_per_second_at_250_C": 16.6, "arrhenius_activation_energy_eV_at_250_C": {"r²SCAN+rVV10": 0.76, "rev-vdW-DF2": 0.63, "optB88-vdW": 0.7, "HSE06-D3(BJ)": 0.75}, "log10_rate_constant_per_second": {"r²SCAN+rVV10": [7.6, 9.3, 10.5, 11.3], "rev-vdW-DF2": [9.1, 10.5, 11.5, 12.2], "optB88-vdW": [8.3, 9.9, 10.9, 11.7], "HSE06-D3(BJ)": [7.7, 9.4, 10.6, 11.4], "spread": [1.5, 1.2, 1.0, 0.9]}}, "log10_chance_that_a_colliding_molecule_reacts_before_it_leaves": {"r²SCAN+rVV10": [0.0, 0.0, 0.0, 0.0], "rev-vdW-DF2": [0.0, 0.0, 0.0, -0.3], "optB88-vdW": [0.0, 0.0, 0.0, 0.0], "HSE06-D3(BJ)": [0.0, 0.0, 0.0, 0.0], "spread": [0.0, 0.0, 0.0, 0.3]}, "log10_rate_per_site_per_second": {"r²SCAN+rVV10": [4.1, 4.1, 4.1, 4.0], "rev-vdW-DF2": [4.2, 4.1, 4.1, 3.8], "optB88-vdW": [4.1, 4.1, 4.1, 4.1], "HSE06-D3(BJ)": [4.2, 4.1, 4.1, 4.1], "spread": [0.1, 0.0, 0.0, 0.3]}}]}, "notes_on_the_results": {"doubts": ["Its top sheet keeps the crystal's tilts. In r²SCAN+rVV10 another pattern of tilts is lower, by 9 meV for each NH₂."]}, "run_times": ["placing of the adsorbate's starts, by geometry alone: 2 s on 4 vCPUs (Intel Xeon).", "relaxations with a learned potential, and not DFT, 2 runs (126 atoms): 1 to 30 s each on one shared H100.", "anneals by molecular dynamics, and relaxations with a learned potential, and not DFT, 2 runs (124 to 126 atoms): 27 to 55 s each on one shared H100.", "search for poses with the learned potential PET-MAD-S 1.6.0 and D3 (126 atoms): 1,205 s on 16 vCPUs (AMD EPYC).", "r²SCAN+rVV10 relaxation, with the learned potential PET-MAD choosing the steps, 11 runs (120 to 126 atoms): 45 to 2,518 s each on 16 vCPUs (AMD EPYC, Intel Xeon).", "r²SCAN+rVV10 single point, with a search for lower electronic states, 12 runs (120 to 126 atoms): 65 to 441 s each on 16 vCPUs (AMD EPYC, Intel Xeon).", "r²SCAN+rVV10 relaxation of a molecule in the DFT code, with the learned potential PET-MAD choosing the steps, 2 runs (2 to 6 atoms): 14 to 104 s each on 8 vCPUs (AMD EPYC).", "r²SCAN+rVV10 single point of a molecule in the DFT code, with a search for lower electronic states, 2 runs (2 to 6 atoms): 12 to 59 s each on 8 vCPUs (AMD EPYC).", "search for the step's paths with the learned potential PET-MAD and D3(BJ) (126 atoms): 5,739 s on 16 vCPUs (AMD EPYC).", "first guesses at the step's saddles with the learned potential PET-MAD and D3(BJ) (126 atoms): 572 s on 16 vCPUs (AMD EPYC).", "searches for saddles and their ends with a learned potential, and not DFT, 3 runs (126 atoms): 28 to 293 s each on one shared H100.", "turning groups about their bonds, with no energies: 2 s on 4 vCPUs (Intel Xeon).", "checks of the proposed structures with the learned potential PET-MAD and D3(BJ) (126 atoms): 228 s on 8 vCPUs (Intel Xeon).", "r²SCAN+rVV10 search for saddles and their ends in the DFT code, with the learned potential PET-MAD choosing the steps (126 atoms): 1,573 s on 32 vCPUs (AMD EPYC).", "rev-vdW-DF2 single point, with a search for lower electronic states, 3 runs (120 to 126 atoms): 70 to 233 s each on 16 vCPUs (AMD EPYC, Intel Xeon).", "optB88-vdW single point, with a search for lower electronic states, 3 runs (120 to 126 atoms): 55 to 238 s each on 16 vCPUs (AMD EPYC, Intel Xeon).", "HSE06-D3(BJ) single point, with a search for lower electronic states, 3 runs (120 to 126 atoms): 148 to 1,686 s each on 16 vCPUs (AMD EPYC, Intel Xeon).", "ωB97M-V single point, with a search for lower electronic states (124 atoms): 1,192 s on 16 vCPUs (AMD EPYC).", "rev-vdW-DF2 single point of a molecule in the DFT code, with a search for lower electronic states, 2 runs (2 to 6 atoms): 12 to 35 s each on 8 vCPUs (AMD EPYC).", "optB88-vdW single point of a molecule in the DFT code, with a search for lower electronic states, 2 runs (2 to 6 atoms): 16 to 36 s each on 8 vCPUs (AMD EPYC).", "HSE06-D3(BJ) single point of a molecule in the DFT code, with a search for lower electronic states (6 atoms): 16 s on one H200.", "HSE06-D3(BJ) single point of a molecule in the DFT code, with a search for lower electronic states (2 atoms): 17 s on 8 vCPUs (AMD EPYC).", "rev-vdW-DF2 single points on 5 structures in the DFT code, with a search for lower electronic states (126 atoms): 383 s on 16 vCPUs (AMD EPYC).", "optB88-vdW single points on 5 structures in the DFT code, with a search for lower electronic states (126 atoms): 1,552 s on 16 vCPUs (Intel Xeon).", "HSE06-D3(BJ) single points on 5 structures in the DFT code, with a search for lower electronic states (126 atoms): 2,212 s on 16 vCPUs (Intel Xeon).", "r²SCAN+rVV10 force constants by finite differences in the DFT code, 8 runs (120 to 126 atoms): 219 to 3,577 s each on 16 vCPUs (Intel Xeon).", "r²SCAN+rVV10 force constants by finite differences in the DFT code, 2 runs (2 to 6 atoms): 146 to 446 s each on 8 vCPUs (AMD EPYC, Intel Xeon)."]}